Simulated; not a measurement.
{"material": "amorphous LaYO₃ on InGaAs₂", "family": "amorphous insulators on silicon, germanium and other cubic channels", "design": {"channel": "InGaAs2", "host": "La", "guest": "Y", "share": 0.5, "nitrogen": 0}, "what": "one periodic stack of amorphous LaYO₃ and InGaAs₂(001), with two interfaces", "formula": "Ga24In24La26Y26As40O90", "method": "A stack is periodic, with two abrupt interfaces on InGaAs₂(001), and has no native oxide, interlayer, hydrogen or fixed charge. Both of the channel's faces end in Ga and In. The insulator has just enough extra anions to take the electrons of the faces' cut bonds. The channel is an unstrained, ordered cell of eight atoms, and not a random alloy. The insulator was melted and quenched between the faces by the learned potential PET-MAD, with every mass set to 25 u, under restraints that keep the channel whole, its back bonds free of anions, the anions apart and the film unpolarised. Then r²SCAN relaxed it for up to about eight steps at one k-point, with the channel's inner planes held, and lined up the two sides by the potentials at their atoms. The insulator's edges are medians over 6 cells of the glass alone, which PET-MAD quenched and r²SCAN relaxed. They are from PBE0 with 1/ε∞ of exact exchange, in one snapshot of PET-MAD's zero-point and 300 K vibrations. The channel's edges are HSE06's at r²SCAN's lattice, with the valence edge raised as spin–orbit coupling raises r²SCAN's. The code is our DFT code, but for the channel's lattice and spin–orbit shift and the glass's ε∞, which are VASP's.", "check_against_measurements": {"summary": "This method failed its check, against internal photoemission from one group on 12 channels and photoemission from seven groups on silicon. Between channels, a change in the insulator's conduction edge over the channel's valence edge was 0.68 eV off (root mean square), where 0.5 was allowed and predicting no change gives 0.70. A change of insulator was 0.69 eV off for electrons, against 0.64, and 0.87 for holes, against 0.92. Without silica, both were about twice as far off as predicting no change. Against internal photoemission, the conduction edges of insulators other than silica lay 0.5 eV too low on silicon, on average, and 0.5 eV too high on germanium. Barriers for holes were 0.7 eV too high on average, and Al₂O₃'s and HfO₂'s on silicon 0.9 to 2.3 eV too high. Nine of the alloy channels weren't compared, SiGe among them. The channel's gap, which the barrier for electrons subtracts, is unchecked, as are the density, the permittivity and the bonds.", "properties": {}}, "caveats": ["The potential feels no long-range field, and it sets where the ions near the interface end up, and so the interface's dipole. Melting eight pairs again in r²SCAN moved their mean barriers by up to 0.7 eV, and the standard errors leave that out.", "A stack has a gap if r²SCAN gives it over 0.3 eV at its one k-point. The others are averaged in, and the mean is unsound if they are the majority.", "By our own rule, a cell is partly crystallised if its cations' strongest Bragg peak is over half a perfect crystal's. Glassy ones have 0.15 to 0.4 of it, and some lie between.", "The hybrid's gaps of these glasses can miss those of real films by about 2 eV either way. Silica's is 9.9 eV against a measured 8.9 (Afanas'ev and Stesmans, 2000)."], "this_stack": {"electron_barrier_ev": 2.484, "hole_barrier_ev": 2.381, "r2scan_gap_at_one_k_point_ev": 1.554}, "mean_of_all_stacks": {"electron_barrier_ev": 2.634, "hole_barrier_ev": 2.231, "percent_with_a_gap": 100.0}, "partly_crystallised": false, "strongest_bragg_peak_of_the_cations": 0.235, "mean_atom_of_the_channel_faces": {"bonds_to_insulator_anions": 2.188, "bonds_to_insulator_cations": 0.0, "bonds_along_the_face": 0.0, "share_with_under_four_bonds": 0.0}, "largest_force_left_ev_angstrom": 0.366, "quench_ps": 13.8, "structure_from_learned_potential": {"lattice_angstrom": [[11.782, 0.0, 0.0], [0.0, 11.782, 0.0], [0.0, 0.0, 33.182]], "sites_fractional": [["Ga", 0.0106, 0.004, 0.4359], ["In", 0.2275, 0.2008, 0.4514], ["Ga", 0.0079, 0.4876, 0.4376], ["In", 0.2855, 0.7888, 0.449], ["Ga", 0.4803, 0.9981, 0.4455], ["In", 0.799, 0.2844, 0.457], ["Ga", 0.5153, 0.5218, 0.4429], ["In", 0.7423, 0.7098, 0.4418], ["As", 0.1274, 0.3552, 0.4016], ["As", 0.38, 0.1237, 0.3997], ["As", 0.1233, 0.8655, 0.3995], ["As", 0.3861, 0.6358, 0.4012], ["As", 0.6212, 0.3671, 0.4065], ["As", 0.8814, 0.1349, 0.4003], ["As", 0.622, 0.8734, 0.4042], ["As", 0.8921, 0.6177, 0.3948], ["Ga", 0.0016, 0.2499, 0.3545], ["In", 0.2496, 0.9988, 0.3541], ["Ga", 0.0007, 0.7489, 0.3534], ["In", 0.2514, 0.4996, 0.3571], ["Ga", 0.5029, 0.253, 0.357], ["In", 0.7503, 0.0012, 0.3558], ["Ga", 0.503, 0.7535, 0.3555], ["In", 0.7442, 0.4924, 0.3555], ["As", 0.1151, 0.125, 0.3107], ["As", 0.385, 0.375, 0.3107], ["As", 0.1151, 0.625, 0.3107], ["As", 0.385, 0.875, 0.3107], ["As", 0.6151, 0.125, 0.3107], ["As", 0.885, 0.375, 0.3107], ["As", 0.6151, 0.625, 0.3107], ["As", 0.885, 0.875, 0.3107], ["Ga", 0.0, 0.0, 0.2663], ["In", 0.25, 0.25, 0.2663], ["Ga", 0.0, 0.5, 0.2663], ["In", 0.25, 0.75, 0.2663], ["Ga", 0.5, 0.0, 0.2663], ["In", 0.75, 0.25, 0.2663], ["Ga", 0.5, 0.5, 0.2663], ["In", 0.75, 0.75, 0.2663], ["As", 0.1151, 0.375, 0.2219], ["As", 0.385, 0.125, 0.2219], ["As", 0.1151, 0.875, 0.2219], ["As", 0.385, 0.625, 0.2219], ["As", 0.6151, 0.375, 0.2219], ["As", 0.885, 0.125, 0.2219], ["As", 0.6151, 0.875, 0.2219], ["As", 0.885, 0.625, 0.2219], ["Ga", 0.0, 0.25, 0.1775], ["In", 0.25, 0.0, 0.1775], ["Ga", 0.0, 0.75, 0.1775], ["In", 0.25, 0.5, 0.1775], ["Ga", 0.5, 0.25, 0.1775], ["In", 0.75, 0.0, 0.1775], ["Ga", 0.5, 0.75, 0.1775], ["In", 0.75, 0.5, 0.1775], ["As", 0.1151, 0.125, 0.1331], ["As", 0.385, 0.375, 0.1331], ["As", 0.1151, 0.625, 0.1331], ["As", 0.385, 0.875, 0.1331], ["As", 0.6151, 0.125, 0.1331], ["As", 0.885, 0.375, 0.1331], ["As", 0.6151, 0.625, 0.1331], ["As", 0.885, 0.875, 0.1331], ["Ga", 0.9999, 0.004, 0.0877], ["In", 0.2483, 0.2522, 0.0847], ["Ga", 0.0052, 0.4947, 0.0881], ["In", 0.2496, 0.7489, 0.0893], ["Ga", 0.5003, 0.0043, 0.0869], ["In", 0.751, 0.2449, 0.0883], ["Ga", 0.4977, 0.5029, 0.0893], ["In", 0.7518, 0.7463, 0.089], ["As", 0.1227, 0.3888, 0.0381], ["As", 0.3853, 0.1256, 0.0345], ["As", 0.1178, 0.8754, 0.0442], ["As", 0.3795, 0.6231, 0.0433], ["As", 0.617, 0.3802, 0.046], ["As", 0.8808, 0.1222, 0.0396], ["As", 0.6227, 0.8785, 0.045], ["As", 0.8846, 0.6152, 0.0446], ["Ga", 0.9815, 0.2739, 0.9991], ["In", 0.2728, 0.957, 0.995], ["Ga", 0.0021, 0.7427, 0.0036], ["In", 0.2621, 0.5254, 0.9833], ["Ga", 0.496, 0.283, 0.9972], ["In", 0.7849, 0.9536, 0.9962], ["Ga", 0.4963, 0.7577, 0.0056], ["In", 0.7689, 0.473, 0.9985], ["Y", 0.0181, 0.5125, 0.9287], ["O", 0.9714, 0.4022, 0.8745], ["O", 0.6083, 0.1798, 0.5593], ["O", 0.1375, 0.4922, 0.7081], ["Y", 0.6231, 0.1296, 0.7283], ["Y", 0.0258, 0.7301, 0.4986], ["O", 0.229, 0.9283, 0.7752], ["O", 0.2949, 0.6483, 0.7473], ["La", 0.2492, 0.2396, 0.5704], ["O", 0.7083, 0.0058, 0.7863], ["La", 0.8317, 0.3469, 0.6602], ["O", 0.1232, 0.6079, 0.8831], ["La", 0.7817, 0.3882, 0.8906], ["O", 0.2621, 0.3568, 0.8323], ["O", 0.438, 0.3399, 0.5803], ["O", 0.2237, 0.3442, 0.6338], ["O", 0.981, 0.9474, 0.747], ["O", 0.398, 0.8463, 0.9744], ["O", 0.0984, 0.5698, 0.4711], ["O", 0.4267, 0.4738, 0.4856], ["La", 0.8075, 0.513, 0.5276], ["Y", 0.4361, 0.2629, 0.8496], ["La", 0.9324, 0.1404, 0.7335], ["La", 0.9771, 0.0647, 0.9084], ["Y", 0.7661, 0.9991, 0.6374], ["O", 0.8957, 0.426, 0.4689], ["O", 0.0493, 0.1853, 0.9607], ["O", 0.3995, 0.897, 0.4756], ["O", 0.399, 0.5523, 0.6674], ["O", 0.2914, 0.8234, 0.8711], ["O", 0.6204, 0.6095, 0.4713], ["O", 0.7024, 0.5117, 0.9415], ["O", 0.3153, 0.3395, 0.7367], ["O", 0.8895, 0.8192, 0.9755], ["O", 0.8237, 0.4833, 0.7154], ["Y", 0.1658, 0.3159, 0.6948], ["O", 0.6343, 0.4, 0.6508], ["O", 0.5929, 0.154, 0.8494], ["La", 0.0596, 0.2786, 0.8276], ["O", 0.8831, 0.3877, 0.5815], ["Y", 0.0007, 0.0296, 0.5275], ["O", 0.005, 0.2321, 0.676], ["O", 0.7569, 0.1884, 0.6248], ["O", 0.6731, 0.7408, 0.6998], ["O", 0.4861, 0.7768, 0.7919], ["O", 0.2339, 0.0693, 0.6929], ["La", 0.4871, 0.7182, 0.7244], ["O", 0.58, 0.2869, 0.7632], ["O", 0.9752, 0.6215, 0.5526], ["O", 0.4835, 0.9531, 0.8874], ["O", 0.1858, 0.4258, 0.9338], ["Y", 0.2893, 0.7543, 0.8049], ["O", 0.56, 0.0862, 0.4823], ["O", 0.3659, 0.0983, 0.8237], ["O", 0.9271, 0.5913, 0.6467], ["O", 0.1097, 0.2113, 0.7594], ["O", 0.4257, 0.8281, 0.5711], ["Y", 0.2399, 0.4803, 0.775], ["O", 0.8275, 0.0115, 0.5611], ["O", 0.71, 0.3417, 0.5117], ["Y", 0.3021, 0.0219, 0.8821], ["O", 0.3874, 0.3845, 0.9755], ["La", 0.8138, 0.8035, 0.5585], ["O", 0.3455, 0.0802, 0.6047], ["O", 0.4956, 0.1893, 0.6805], ["O", 0.1482, 0.1493, 0.8829], ["Y", 0.3362, 0.4846, 0.6074], ["O", 0.055, 0.4841, 0.7868], ["Y", 0.9755, 0.5811, 0.7278], ["La", 0.7443, 0.7253, 0.9264], ["La", 0.5533, 0.5821, 0.8245], ["O", 0.8358, 0.7014, 0.4951], ["O", 0.3619, 0.6059, 0.5581], ["La", 0.0987, 0.0698, 0.6351], ["O", 0.5868, 0.2828, 0.9519], ["O", 0.4763, 0.4368, 0.8778], ["O", 0.2033, 0.9633, 0.9374], ["La", 0.5118, 0.2932, 0.5112], ["Y", 0.174, 0.8947, 0.7129], ["O", 0.9519, 0.9669, 0.6551], ["Y", 0.0397, 0.5043, 0.5956], ["Y", 0.4481, 0.7787, 0.9125], ["O", 0.9305, 0.9177, 0.4747], ["O", 0.9022, 0.3852, 0.9686], ["O", 0.0713, 0.7366, 0.6993], ["O", 0.0939, 0.6647, 0.9663], ["Y", 0.2573, 0.5334, 0.5077], ["O", 0.5727, 0.0104, 0.6264], ["O", 0.5909, 0.7019, 0.8792], ["Y", 0.1428, 0.7804, 0.9104], ["La", 0.2299, 0.239, 0.9439], ["La", 0.3031, 0.1335, 0.759], ["O", 0.18, 0.6226, 0.6191], ["O", 0.0359, 0.8543, 0.5506], ["Y", 0.9976, 0.7833, 0.6413], ["La", 0.6033, 0.1027, 0.9183], ["La", 0.4927, 0.398, 0.7086], ["O", 0.3879, 0.1782, 0.9055], ["O", 0.7728, 0.2484, 0.7168], ["La", 0.2415, 0.7812, 0.577], ["O", 0.8798, 0.6107, 0.8991], ["O", 0.5591, 0.5394, 0.7523], ["La", 0.7962, 0.8538, 0.7419], ["La", 0.5282, 0.6936, 0.5348], ["O", 0.6443, 0.8689, 0.5278], ["O", 0.8615, 0.2678, 0.7948], ["O", 0.1072, 0.082, 0.4714], ["Y", 0.5663, 0.2401, 0.6214], ["O", 0.2223, 0.729, 0.5048], ["O", 0.8078, 0.802, 0.6272], ["O", 0.1886, 0.4385, 0.5576], ["O", 0.3567, 0.6043, 0.9298], ["La", 0.5246, 0.9681, 0.8133], ["O", 0.1067, 0.7389, 0.8111], ["O", 0.016, 0.8802, 0.8823], ["O", 0.7205, 0.4662, 0.8291], ["O", 0.7508, 0.0107, 0.7019], ["O", 0.567, 0.6901, 0.962], ["O", 0.8854, 0.6941, 0.7712], ["Y", 0.7769, 0.1381, 0.8289], ["La", 0.9701, 0.6105, 0.832], ["O", 0.7962, 0.18, 0.8939], ["Y", 0.7942, 0.2194, 0.5595], ["O", 0.3157, 0.2377, 0.5036], ["La", 0.5011, 0.9996, 0.5598], ["Y", 0.5158, 0.4911, 0.9394], ["O", 0.7211, 0.9503, 0.9382], ["La", 0.7366, 0.9993, 0.4858], ["O", 0.3401, 0.8294, 0.6891], ["Y", 0.7398, 0.3888, 0.7664], ["Y", 0.2364, 0.6384, 0.6838], ["Y", 0.4101, 0.0168, 0.6641], ["La", 0.7298, 0.6235, 0.6494], ["O", 0.9545, 0.0849, 0.8367], ["O", 0.6897, 0.6381, 0.5724], ["O", 0.854, 0.1538, 0.4996], ["O", 0.3431, 0.5826, 0.8235], ["O", 0.1572, 0.8785, 0.6336], ["O", 0.0768, 0.1396, 0.5709], ["La", 0.0516, 0.9229, 0.8115], ["O", 0.4715, 0.0242, 0.7434], ["Y", 0.2798, 0.5045, 0.8781]]}, "structure_after_r2scan": {"lattice_angstrom": [[11.782, 0.0, 0.0], [0.0, 11.782, 0.0], [0.0, 0.0, 33.182]], "sites_fractional": [["Ga", 0.0038, 0.0074, 0.4368], ["In", 0.2207, 0.2025, 0.4526], ["Ga", 0.9991, 0.4928, 0.4381], ["In", 0.2767, 0.7925, 0.4496], ["Ga", 0.4739, 0.001, 0.4455], ["In", 0.7904, 0.2886, 0.4575], ["Ga", 0.5082, 0.5233, 0.4432], ["In", 0.7333, 0.7134, 0.442], ["As", 0.1214, 0.3582, 0.4027], ["As", 0.3744, 0.128, 0.4001], ["As", 0.1169, 0.8684, 0.3997], ["As", 0.3812, 0.6401, 0.4015], ["As", 0.6156, 0.3682, 0.4066], ["As", 0.8782, 0.1396, 0.4005], ["As", 0.6158, 0.876, 0.4042], ["As", 0.8852, 0.6223, 0.395], ["Ga", 0.0009, 0.25, 0.3547], ["In", 0.2483, 0.9982, 0.3547], ["Ga", 0.9991, 0.7488, 0.3535], ["In", 0.25, 0.4987, 0.3582], ["Ga", 0.5011, 0.2522, 0.357], ["In", 0.7502, 0.0013, 0.3567], ["Ga", 0.501, 0.7532, 0.3555], ["In", 0.7427, 0.4914, 0.3559], ["As", 0.1151, 0.125, 0.3107], ["As", 0.385, 0.375, 0.3107], ["As", 0.1151, 0.625, 0.3107], ["As", 0.385, 0.875, 0.3107], ["As", 0.6151, 0.125, 0.3107], ["As", 0.885, 0.375, 0.3107], ["As", 0.6151, 0.625, 0.3107], ["As", 0.885, 0.875, 0.3107], ["Ga", 0.0, 0.0, 0.2663], ["In", 0.25, 0.25, 0.2663], ["Ga", 0.0, 0.5, 0.2663], ["In", 0.25, 0.75, 0.2663], ["Ga", 0.5, 0.0, 0.2663], ["In", 0.75, 0.25, 0.2663], ["Ga", 0.5, 0.5, 0.2663], ["In", 0.75, 0.75, 0.2663], ["As", 0.1151, 0.375, 0.2219], ["As", 0.385, 0.125, 0.2219], ["As", 0.1151, 0.875, 0.2219], ["As", 0.385, 0.625, 0.2219], ["As", 0.6151, 0.375, 0.2219], ["As", 0.885, 0.125, 0.2219], ["As", 0.6151, 0.875, 0.2219], ["As", 0.885, 0.625, 0.2219], ["Ga", 0.0, 0.25, 0.1775], ["In", 0.25, 0.0, 0.1775], ["Ga", 0.0, 0.75, 0.1775], ["In", 0.25, 0.5, 0.1775], ["Ga", 0.5, 0.25, 0.1775], ["In", 0.75, 0.0, 0.1775], ["Ga", 0.5, 0.75, 0.1775], ["In", 0.75, 0.5, 0.1775], ["As", 0.1151, 0.125, 0.1331], ["As", 0.385, 0.375, 0.1331], ["As", 0.1151, 0.625, 0.1331], ["As", 0.385, 0.875, 0.1331], ["As", 0.6151, 0.125, 0.1331], ["As", 0.885, 0.375, 0.1331], ["As", 0.6151, 0.625, 0.1331], ["As", 0.885, 0.875, 0.1331], ["Ga", 0.9993, 0.0037, 0.0874], ["In", 0.25, 0.2515, 0.0842], ["Ga", 0.0047, 0.4959, 0.0881], ["In", 0.2477, 0.7505, 0.0889], ["Ga", 0.5001, 0.0054, 0.0871], ["In", 0.7509, 0.2448, 0.0883], ["Ga", 0.4967, 0.5037, 0.0893], ["In", 0.7526, 0.7457, 0.0888], ["As", 0.1249, 0.392, 0.0399], ["As", 0.3896, 0.1276, 0.035], ["As", 0.1166, 0.8765, 0.0436], ["As", 0.3764, 0.6214, 0.0442], ["As", 0.6183, 0.3827, 0.0469], ["As", 0.8803, 0.1215, 0.0402], ["As", 0.621, 0.8787, 0.0464], ["As", 0.8854, 0.6159, 0.0441], ["Ga", 0.9855, 0.274, 0.0021], ["In", 0.2728, 0.9609, 0.9956], ["Ga", 0.0043, 0.7421, 0.0018], ["In", 0.2603, 0.5308, 0.9823], ["Ga", 0.5015, 0.2887, 0.9966], ["In", 0.7816, 0.9533, 0.9973], ["Ga", 0.4935, 0.7579, 0.0077], ["In", 0.7689, 0.4712, 0.9986], ["Y", 0.0133, 0.5041, 0.9308], ["O", 0.9509, 0.4017, 0.8767], ["O", 0.5977, 0.1863, 0.5601], ["O", 0.1272, 0.5027, 0.7096], ["Y", 0.6084, 0.1384, 0.7265], ["Y", 0.0156, 0.7361, 0.4993], ["O", 0.2023, 0.9208, 0.7795], ["O", 0.2739, 0.6618, 0.7498], ["La", 0.2343, 0.2461, 0.5717], ["O", 0.7187, 0.9921, 0.7895], ["La", 0.8212, 0.3532, 0.6629], ["O", 0.1172, 0.5798, 0.8827], ["La", 0.7646, 0.3724, 0.8906], ["O", 0.2627, 0.3564, 0.8307], ["O", 0.424, 0.3443, 0.5822], ["O", 0.2056, 0.3532, 0.6338], ["O", 0.9779, 0.9592, 0.7419], ["O", 0.3969, 0.8479, 0.9767], ["O", 0.0888, 0.5761, 0.4715], ["O", 0.4161, 0.4783, 0.4856], ["La", 0.7938, 0.5191, 0.5272], ["Y", 0.439, 0.2644, 0.8481], ["La", 0.9288, 0.152, 0.7381], ["La", 0.9873, 0.0739, 0.9099], ["Y", 0.751, 0.0063, 0.6364], ["O", 0.8874, 0.4298, 0.4693], ["O", 0.057, 0.1861, 0.9652], ["O", 0.3947, 0.898, 0.4756], ["O", 0.3824, 0.5576, 0.6681], ["O", 0.288, 0.8261, 0.8753], ["O", 0.6142, 0.6098, 0.4717], ["O", 0.707, 0.5103, 0.9411], ["O", 0.3062, 0.347, 0.736], ["O", 0.8877, 0.8215, 0.9772], ["O", 0.8232, 0.4857, 0.7217], ["Y", 0.1538, 0.3273, 0.6957], ["O", 0.6237, 0.4044, 0.653], ["O", 0.5979, 0.16, 0.8496], ["La", 0.06, 0.2802, 0.8297], ["O", 0.8688, 0.3948, 0.5817], ["Y", 0.9906, 0.0352, 0.5286], ["O", 0.9939, 0.2388, 0.6783], ["O", 0.7452, 0.1957, 0.6256], ["O", 0.6613, 0.7416, 0.7012], ["O", 0.4732, 0.7819, 0.7953], ["O", 0.2239, 0.0717, 0.695], ["La", 0.4739, 0.7304, 0.7269], ["O", 0.5651, 0.2915, 0.7646], ["O", 0.9619, 0.6276, 0.5527], ["O", 0.4795, 0.9551, 0.8867], ["O", 0.1845, 0.4216, 0.9369], ["Y", 0.2779, 0.7605, 0.8089], ["O", 0.5502, 0.0916, 0.4825], ["O", 0.3648, 0.1022, 0.8227], ["O", 0.9089, 0.593, 0.6453], ["O", 0.1049, 0.2275, 0.7602], ["O", 0.4131, 0.836, 0.5718], ["Y", 0.235, 0.4867, 0.7762], ["O", 0.8152, 0.0174, 0.5605], ["O", 0.6991, 0.3464, 0.512], ["Y", 0.2975, 0.0254, 0.881], ["O", 0.396, 0.3916, 0.9752], ["La", 0.8011, 0.8088, 0.5586], ["O", 0.3258, 0.0821, 0.6044], ["O", 0.4799, 0.1934, 0.6811], ["O", 0.1498, 0.1667, 0.8839], ["Y", 0.3209, 0.4914, 0.6081], ["O", 0.051, 0.4926, 0.7889], ["Y", 0.9709, 0.5892, 0.7324], ["La", 0.7415, 0.7281, 0.9291], ["La", 0.5437, 0.5863, 0.8261], ["O", 0.8258, 0.7084, 0.4949], ["O", 0.3506, 0.6119, 0.5587], ["La", 0.0827, 0.0739, 0.6374], ["O", 0.5951, 0.2777, 0.9525], ["O", 0.4786, 0.4367, 0.8774], ["O", 0.2111, 0.9938, 0.9393], ["La", 0.5008, 0.2991, 0.5127], ["Y", 0.1573, 0.9008, 0.7164], ["O", 0.9339, 0.9684, 0.6518], ["Y", 0.0247, 0.5089, 0.5956], ["Y", 0.4417, 0.7838, 0.9143], ["O", 0.9238, 0.9221, 0.4754], ["O", 0.9015, 0.3801, 0.9714], ["O", 0.054, 0.7425, 0.6997], ["O", 0.0963, 0.6615, 0.9654], ["Y", 0.2468, 0.5394, 0.508], ["O", 0.5566, 0.0202, 0.6257], ["O", 0.5833, 0.6966, 0.8831], ["Y", 0.1244, 0.7628, 0.9], ["La", 0.2382, 0.2346, 0.9466], ["La", 0.2981, 0.1439, 0.7589], ["O", 0.1636, 0.6302, 0.6199], ["O", 0.0257, 0.8598, 0.5517], ["Y", 0.9857, 0.7864, 0.6405], ["La", 0.5993, 0.0992, 0.9187], ["La", 0.482, 0.4087, 0.7093], ["O", 0.3915, 0.1792, 0.9041], ["O", 0.7621, 0.2532, 0.7193], ["La", 0.2286, 0.788, 0.5781], ["O", 0.8957, 0.6368, 0.9038], ["O", 0.5357, 0.5491, 0.7541], ["La", 0.791, 0.8619, 0.7374], ["La", 0.5132, 0.7037, 0.5333], ["O", 0.6303, 0.8764, 0.5284], ["O", 0.8498, 0.2699, 0.7984], ["O", 0.1005, 0.0844, 0.4726], ["Y", 0.5545, 0.2456, 0.6223], ["O", 0.2124, 0.7352, 0.5052], ["O", 0.7916, 0.8065, 0.627], ["O", 0.1767, 0.4456, 0.5576], ["O", 0.3536, 0.6048, 0.9296], ["La", 0.5234, 0.9709, 0.8132], ["O", 0.1018, 0.7419, 0.8314], ["O", 0.0107, 0.8972, 0.8849], ["O", 0.7204, 0.4766, 0.8302], ["O", 0.7305, 0.0154, 0.7007], ["O", 0.5636, 0.6859, 0.9653], ["O", 0.8994, 0.7205, 0.7774], ["Y", 0.7809, 0.1292, 0.8308], ["La", 0.9513, 0.5964, 0.8361], ["O", 0.7986, 0.1682, 0.8955], ["Y", 0.7842, 0.227, 0.5602], ["O", 0.3075, 0.2348, 0.5054], ["La", 0.485, 0.0085, 0.5593], ["Y", 0.5168, 0.5036, 0.9387], ["O", 0.7046, 0.9413, 0.9416], ["La", 0.7276, 0.0057, 0.4874], ["O", 0.3287, 0.8344, 0.6899], ["Y", 0.7311, 0.3879, 0.7691], ["Y", 0.225, 0.6502, 0.6845], ["Y", 0.3921, 0.0179, 0.6626], ["La", 0.7138, 0.6307, 0.6471], ["O", 0.9637, 0.0889, 0.8334], ["O", 0.6732, 0.6441, 0.571], ["O", 0.8458, 0.1607, 0.5], ["O", 0.3336, 0.5859, 0.8257], ["O", 0.1451, 0.8828, 0.6354], ["O", 0.0613, 0.1463, 0.5729], ["La", 0.013, 0.9028, 0.8108], ["O", 0.4672, 0.0255, 0.7459], ["Y", 0.2794, 0.4949, 0.8791]]}, "definitions": "The barrier for holes is the channel's valence edge less the insulator's, and that for electrons is the insulator's conduction edge less the channel's. By our own rule, the glass's valence edge passes over one filled level for every 20 anions, which in oxides usually puts it 0.2 to 0.7 eV under the highest, and with nitrogen can put it further. Its conduction edge passes over up to as many empty levels that are spread over fewer than ten atoms.", "run_times": ["r²SCAN and HSE06 on the channel's crystal in our DFT code (8 atoms): 279 s on 16 vCPUs (AMD EPYC).", "melt, quench and vibrations of the glass with PET-MAD, 6 runs (95 atoms): 1,310 to 1,797 s each on 4 vCPUs (AMD EPYC).", "r²SCAN relaxation of the glass in our DFT code, 6 runs (95 atoms): 314 to 618 s each on 16 vCPUs (AMD EPYC, Intel Xeon).", "levels of the glass in our DFT code, once with HSE06 and twice with dielectric-dependent PBE0, 6 runs (95 atoms): 247 to 301 s each on 16 vCPUs (AMD EPYC).", "melt and quench of the insulator on the channel with PET-MAD, 10 runs (230 atoms): 493 to 1,729 s each on 16 vCPUs (AMD EPYC, Intel Xeon).", "r²SCAN relaxation of the stack in our DFT code, 10 runs (230 atoms): 365 to 614 s each on 16 vCPUs (AMD EPYC, Intel Xeon)."]}